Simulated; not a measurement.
{"formula": "SrV10O15", "space_group": "Cmce", "property": "relaxed structure and formation energy", "method": {"name": "r²SCAN+U (U = 1 eV on V)", "program": "dft", "known_error": "On oxides and halides with a U in our tests, it missed measured formation enthalpies by 0.03 eV per atom and volumes by 1% on average. Its competing phases and elements may have used any of our builds. Put on one zero, their energies agreed within 0.13 meV per atom in nine of ten, but about one magnetic run in fifty ended in another state."}, "notes": ["The hull is built from a list of measured and predicted phases of these elements, in the same method. Most of those were relaxed by a learned potential and then loosely by DFT, which in a few left the potential's cell as it was.", "The energies of the metals with a U, and of O₂, F₂ and Cl₂, each have a shift that is fitted to measured formation enthalpies.", "A label such as V1 counts that element's sites, in the structure's order.", "The formation energy is relative to fcc Sr (ferromagnetic in r²SCAN, unlike the real metal; the moments lower that metal by about 8 meV per Sr atom), V's fitted energy and O₂'s fitted energy.", "Our list of phases has no other structure of this formula, so none was compared.", "In our tests on oxides, the gap in r²SCAN with a U missed measured ones by 0.5 eV on average, and was about as often too wide as too narrow.", "r²SCAN+U can choose the wrong magnetic order, or give one to a crystal that really has none."], "caution": "Some of these results are doubtful; see the notes after them.", "values": {"formation_energy_eV_per_atom": -2.542, "energy_above_hull_meV_per_atom": 0, "band_gap_eV": 0.84, "gap_is_direct": false, "least_direct_gap_eV": 0.87, "density_g_per_cm3": 5.0, "volume_Å3_per_atom": 10.69, "magnetic_order": "antiferromagnetic", "kind_of_order_is_decided_in_this_method": false, "net_moment_μB_per_formula_unit": 0.0, "dimensions_of_bonding": 3, "is_polar": false, "nearest_neighbours_Å": {"V–O": 1.94, "Sr–O": 2.74}, "neighbours": {"Sr": "12 O at 2.74 to 3.01 Å [SrO₁₂ cuboctahedron]", "V1 and V2": "6 O at 1.94 to 2.20 Å [VO₆ octahedron, uneven bonds, angles 82 to 100°]", "V3": "6 O at 2.02 to 2.08 Å and 1 V at 2.50 Å [VO₆ octahedron, angles 85 to 99°]", "O1": "6 V (4 at 2.16 and 2 at 2.20 Å)", "O2 and O6": "4 V at 2.00 to 2.10 Å and 1 Sr at 2.96 to 2.99 Å", "O3": "4 V (2 at 2.00 and 2 at 2.02 Å)", "O4": "3 V (2 at 1.94 and 1 at 2.00 Å) and 1 Sr at 2.74 Å", "O5": "4 V at 2.00 to 2.07 Å and 1 Sr at 3.01 Å"}, "shortest_distances_of_other_pairs_Å": {"Sr–V": 3.47}, "lowest_mixture_of_other_formulas": [{"formula": "SrV13O18", "space_group": "R-3", "share_of_atoms": 0.492, "formation_energy_eV_per_atom": -2.455}, {"formula": "V2O3", "space_group": "C2/c", "share_of_atoms": 0.346, "formation_energy_eV_per_atom": -2.517, "structure_is_from": "the Materials Project"}, {"formula": "SrV2O4", "space_group": "Pmmn", "share_of_atoms": 0.162, "formation_energy_eV_per_atom": -2.745, "structure_is_by_analogy": true}], "energy_above_that_mixture_meV_per_atom": -19}, "measured": ["Measured at an unlisted temperature: a = 11.574 Å, b = 9.915 Å and c = 9.324 Å (Beaulieu and Müller-Buschbaum, Zeitschrift für anorganische und allgemeine Chemie, 1981; COD 2002250). The relaxed volume is 3.9% larger. In the measured cell, the relaxed fractional coordinates put every atom within 0.14 Å of its measured place.", "Measured: volume 10.29 Å³/atom (diffraction)."], "structure": {"cell": {"a": 11.558, "b": 10.162, "c": 9.466}, "sites": [["Sr", "4a", 0, 0, 0], ["V", "8f", 0, 0.1785, 0.3693], ["V", "16g", 0.1246, 0.0853, 0.6432], ["V", "16g", 0.2444, 0.1661, 0.1179], ["O", "4b", 0.5, 0, 0], ["O", "8d", 0.2588, 0, 0], ["O", "8e", 0.25, 0.3226, 0.25], ["O", "8f", 0, 0.1523, 0.7609], ["O", "16g", 0.122, 0.2612, 0.0048], ["O", "16g", 0.1252, 0.0875, 0.2561]], "relaxed_in": "r²SCAN+U (U = 1 eV on V)", "before_relaxation": {"source": "a measured one from the Crystallography Open Database", "space_group": "Cmce", "cell": {"a": 11.574, "b": 9.915, "c": 9.324}, "sites": [["Sr", "4a", 0, 0, 0], ["V", "8f", 0, 0.1791, 0.3616], ["V", "16g", 0.1286, 0.0888, 0.6366], ["V", "16g", 0.2464, 0.1708, 0.1094], ["O", "4b", 0.5, 0, 0], ["O", "8d", 0.247, 0, 0], ["O", "8e", 0.25, 0.322, 0.25], ["O", "8f", 0, 0.15, 0.755], ["O", "16g", 0.118, 0.249, 0.003], ["O", "16g", 0.131, 0.091, 0.253]]}}, "notes_on_the_results": {"notes": ["DFT reaches this structure both by itself and after a learned potential has taken the relaxation's first steps. No distortion of lower symmetry was looked for, except any that an order of spins or orbitals brings, so the crystal may be unstable against one.", "Through its 12 O, Sr shares faces with 6 V, edges with 6 V, and corners with 16 V. Through its 6 O, V1 shares a face with 1 Sr, edges with 1 Sr and 6 V, and corners with 7 V (V–O–V 127 to 180°). Through its 6 O, V2 shares edges with 1 Sr and 7 V, and corners with 2 Sr and 5 V (V–O–V 124 to 180°). Through its 6 O, V3 shares faces with 1 Sr and 1 V, edges with 5 V, and corners with 2 Sr and 5 V (V–O–V 130 to 171°).", "The relaxed crystal is itself among the listed phases, one from the Materials Project, and the Materials Project or the COD lists a sample in its space group.", "The magnetic order is undecided, since the lowest states are too close to rank with confidence.", "In its magnetic order, a distortion strains the crystal by up to 0.3% and shifts atoms by up to 0.02 Å, which is averaged out in the structure that is given.", "Occupations of the d shells' natural orbitals, out of 1 for each spin, with U = 1 eV on V: V1, majority 0.98, 0.97, 0.27, 0.22, 0.20 and minority 0.22, 0.19, 0.12, 0.08, 0.07; V2, majority 0.98, 0.97, 0.28, 0.22, 0.18 and minority 0.23, 0.20, 0.11, 0.09, 0.08; V3, majority 0.97, 0.92, 0.53, 0.22, 0.21 and minority 0.19, 0.18, 0.10, 0.08, 0.07.", "The electrons with a U may settle in several states, and this is the lowest that a search found in this cell.", "The band gap is indirect, from a point near k = (0, 0, 0.3) to Γ. At their nearest, the two edges' k-points lie 0.20 Å⁻¹ apart. The least direct gap lies at Γ. Here k is in the reciprocal axes of the conventional cell."]}, "run_times": {"relaxation_and_ground_state": ["The learned potential PET-OMat, first guess at the structure, which DFT may not use (52 atoms): 14 s on 4 vCPUs (AMD EPYC).", "r²SCAN+U single point, 91 runs: from 11 s (52 atoms, 36 k-points, light settings) to 5.2 min (52 atoms, 36 k-points, spin-polarised, light settings) on 16 vCPUs (AMD EPYC), summing to 2.0 h.", "r²SCAN+U search for the lowest filling of the orbitals, 2 runs (52 atoms, spin-polarised, light settings): 2.6 min (4 k-points) and 35 min (8 k-points) on 16 vCPUs (AMD EPYC).", "r²SCAN+U search for the lowest filling of the orbitals (52 atoms, 6 k-points, spin-polarised, light settings): 2.4 min on 4 vCPUs (AMD EPYC).", "r²SCAN+U relaxation, 11 runs (spin-polarised): from 74 s (52 atoms, 32 k-points, 7 steps) to 11 min (52 atoms, 36 k-points, 15 steps) on 16 vCPUs (AMD EPYC), summing to 47 min.", "r²SCAN+U relaxation (52 atoms, 36 k-points, spin-polarised, 14 steps): 28 s on one H100 GPU.", "r²SCAN+U single point, 5 runs (52 atoms, 36 k-points, spin-polarised, light settings): 74 s to 7.5 min each on 16 vCPUs (AMD EPYC), summing to 16 min.", "r²SCAN+U relaxation, 2 runs (52 atoms, spin-polarised, 7 steps): 7.8 min (36 k-points) and 13 min (72 k-points) on 16 vCPUs (AMD EPYC).", "r²SCAN+U single point with band energies, 2 runs (52 atoms, 72 k-points, spin-polarised): 3.4 min (bands at 35 k-points) and 5.3 min (bands at 96 k-points) on 16 vCPUs (AMD EPYC).", "Together these used 67 vCPU-hours and 28 s of an H100."]}}